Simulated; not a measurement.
{"formula": "TiCoSi", "space_group": "Pnma", "property": "a calculation that gave no result", "of": {"calculation": "magnetocrystalline anisotropy", "settings": {"functional": "r2SCAN", "self-consistent": false}}, "method": {"name": "magnetocrystalline anisotropy, for the crystal as relaxed in r²SCAN", "program": "dft"}, "notes": ["The remaining notes are on the crystal's structure and ground state.", "r²SCAN can give a metal moments that are too large, or that the real one lacks, and can choose the wrong order."], "caution": "The crystal's structure or ground state is in some doubt; see the notes after the results.", "structure": {"cell": {"a": 6.064, "b": 3.732, "c": 6.822}, "sites": [["Ti", "4c", 0.0109, 0.25, 0.1922], ["Co", "4c", 0.1498, 0.25, 0.5626], ["Si", "4c", 0.276, 0.25, 0.8856]], "relaxed_in": "r²SCAN", "starting_structure": "a calculated one from the Materials Project"}, "ground_state": {"method": "r²SCAN", "program": "dft", "energy_above_hull_meV_per_atom": 0, "magnetic_order": "ferromagnetic"}, "notes_on_the_results": {"notes": ["The anisotropy is not settled, since the spins' response to spin–orbit coupling comes out unstable. An unstable response may be the method's fault, or the calculated collinear order may be no minimum.", "The remaining notes are on the crystal's structure and ground state.", "Learned potentials relaxed some other structures of this formula and put them higher, and DFT didn't calculate them, so one may still be lower."]}, "run_times": {"this_calculation": ["r²SCAN single point with force-theorem magnetic anisotropy, stopped by an error, 3 runs (12 atoms, 256 k-points, spin-polarised): 67 s to 2.6 min each on 16 vCPUs (AMD EPYC), summing to 4.9 min."]}}